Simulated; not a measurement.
{"formula": "PdPt6Zn5", "space_group": "Immm", "property": "electric field gradients and quadrupole couplings", "method": {"name": "r²SCAN", "program": "our DFT code", "known_error": "These runs use's own PAW data, which differ from the ground state's."}, "notes": ["The gradients are for atoms at rest. Vzz is the tensor's principal value of largest size. A coupling is the size of eQVzz/h, for the isotope's tabulated quadrupole moment Q (Stone, IAEA, INDC(NDS)-0833, 2021). A site's number counts its element's sites in the structure's order.", "Spin–orbit coupling is left out, which can move the gradients at and beside Pt. In our tests it moved some heavy elements' by next to nothing, and Bi's in Bi₂Se₃ by over half."], "caution": "Some of these results are doubtful; see the notes after them.", "structure": {"cell": {"a": 4.024, "b": 7.176, "c": 11.915}, "sites": [["Pd", "2a", 0, 0, 0], ["Pt", "4h", 0, 0.2312, 0.5], ["Pt", "8l", 0, 0.262, 0.169], ["Zn", "2d", 0.5, 0, 0.5], ["Zn", "4i", 0, 0, 0.3265], ["Zn", "4j", 0.5, 0, 0.155]], "relaxed_in": "r²SCAN", "starting_structure": "a calculated one from the Alexandria database"}, "values": {"sites": {"Pd": {"Vzz_1e21_V_per_m2": -0.99, "asymmetry": 0.31, "isotope": "105Pd", "quadrupole_coupling_size_MHz": 15.8, "highest_NQR_line_MHz": 4.66}, "Pt1": {"Vzz_1e21_V_per_m2": -11.6, "asymmetry": 0.53, "Vzz_axis": "along a"}, "Pt2": {"Vzz_1e21_V_per_m2": 16.0, "asymmetry": 0.32, "Vzz_axis": "along b"}, "Zn1": {"Vzz_1e21_V_per_m2": 3.03, "asymmetry": 0.8, "isotope": "67Zn", "quadrupole_coupling_size_MHz": 8.93, "highest_NQR_line_MHz": 2.44}, "Zn2": {"Vzz_1e21_V_per_m2": -2.65, "asymmetry": 0.43, "isotope": "67Zn", "quadrupole_coupling_size_MHz": 7.83, "highest_NQR_line_MHz": 2.27}, "Zn3": {"Vzz_1e21_V_per_m2": 1.72, "asymmetry": 0.55, "isotope": "67Zn", "quadrupole_coupling_size_MHz": 5.08, "highest_NQR_line_MHz": 1.45}}}, "ground_state": {"method": "r²SCAN", "program": "our DFT code", "energy_above_hull_meV_per_atom": 0, "magnetic_order": "none"}, "notes_on_the_results": {"notes": ["By Löwdin's projections in our DFT code, Pt1's d orbitals hold 9.26 electrons, and dxy + dx²−y² − (dxz + dyz)/2 − dz² is +0.03, with z along the axis of Vzz; Pt2's d orbitals hold 9.28 electrons, and dxy + dx²−y² − (dxz + dyz)/2 − dz² is −0.09, with z along the axis of Vzz. These counts move charge from anions to cations, so they compare only between sites with like neighbours, and to about 0.03 electron. A positive imbalance makes Vzz more positive, but uneven p orbitals, which aren't counted, often outweigh it.", "The gradient at Pd, Pt1 and Pt2 is what is left of large parts that cancel. In our repeats of gradients over 0.3 × 10²¹ V/m² that passed our other checks, our DFT code's and VASP's sizes differed by over a quarter at 3 of 36 sites of Pd.", "At Pd, Zn1, Zn2 and Zn3, a coarser mesh of k-points may change the gradient by up to a quarter, or by 0.04 × 10²¹ V/m² where it is small.", "We haven't compared a gradient at Pt1 and Pt2 with measurement, so the known error doesn't cover it.", "Where the asymmetry is near 1, Vzz's sign and axis say little."]}, "run_times": {"this_property": ["Our DFT code, r²SCAN single point with electric field gradients (12 atoms, 1,080 k-points): 94 s on 4 vCPUs (Intel Xeon).", "Our DFT code, r²SCAN single point with electric field gradients on a coarser k-mesh as a check (12 atoms, 540 k-points): 61 s on 4 vCPUs (Intel Xeon).", "Our DFT code, r²SCAN single point (12 atoms, 540 k-points): 18 s on 16 vCPUs (AMD EPYC).", "Together these used 15 vCPU-minutes."]}}